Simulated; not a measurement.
{"formula": "Sr2Pt(OH)8", "space_group": "P2_1/c", "property": "point defect", "of": {"defect": "Li on Sr's site"}, "method": {"name": "r²SCAN supercell at one k-point, searched from several starting structures in PBEsol, corrected for its size, and set against HSE06's band edges", "program": "VASP 6.6.1, with our DFT code for the band edges and the permittivity, and pydefect 0.10.1 for the correction", "known_error": "Twenty-four acceptors' levels were 0.26 eV from measured ones on average, and mostly too deep, and localised holes were up to 0.8 eV too deep; formation energies were 0.5 eV off for Schottky and Frenkel pairs, nearly all in halides, and a like calculation of neutral oxygen vacancies was 0.8 eV off."}, "notes": ["Charges from +1 to −1 were calculated, in a supercell of 114 atoms whose images lie 10.0 Å apart. There, at one mean-value k-point, away from Γ, VASP relaxed eight defect structures with PBEsol, and then, with r²SCAN, the best at each charge that the defect held. A relaxation stops, often at its first step in the second functional, once it is predicted to gain under 4 meV more in the first or 8 meV in the second, and that gain is counted. One that runs out of steps may have up to 50 meV left. The size correction (after Kumagai and Oba) uses a static permittivity of 6.8 to 9.0 by axis.", "Only the nearest neighbours are listed, so longer bonds may be left out. In such a compound of Pt, HSE06's gap may be too wide as well as too narrow, and the levels' depths err with it. The edges' error also passes into the formation energies of charged states, and of those with a shallow or localised carrier.", "The remaining notes are on the crystal's structure and ground state.", "In our tests on compounds of Rh, Ir, Pd, Pt or Au with oxygen or a halogen, the gap in r²SCAN was typically 30 to 50% narrower than HSE06's, which may itself be too wide."], "caution": "Some of these results are doubtful; see the notes after them.", "structure": {"cell": {"a": 5.973, "b": 11.013, "c": 5.987, "beta": 113.07}, "sites": [["Sr", "4e", 0.2726, 0.1277, 0.6049], ["Pt", "2a", 0, 0, 0], ["O", "4e", 0.0173, 0.1691, 0.8747], ["O", "4e", 0.118, 0.5616, 0.2478], ["O", "4e", 0.3471, 0.0263, 0.2354], ["O", "4e", 0.4423, 0.7298, 0.4725], ["H", "4e", 0.1471, 0.6924, 0.734], ["H", "4e", 0.2398, 0.6253, 0.3354], ["H", "4e", 0.3643, 0.7396, 0.0751], ["H", "4e", 0.4106, 0.0872, 0.1586]], "relaxed_in": "r²SCAN", "starting_structure": "a calculated one from the Materials Project"}, "values": {"host_band_gap_eV": 4.57, "stable_charges": [0, -1], "further_charges_may_be_stable": true, "transition_levels": [{"charges": "0/-1", "above_valence_band_eV": 1.5, "below_conduction_band_eV": 3.07, "kind": "hole localised at the defect"}], "formation_energy_with_fermi_level_at_valence_band_top_eV": {"0": 1.65, "-1": 3.15}, "formation_energy_with_fermi_level_in_mid_gap_eV": 0.87, "growth_for_these_energies": {"favours_the_defect": "most", "chemical_potentials_from_elements_at_0_K_eV": {"Li": -2.85, "Sr": -5.84}, "in_equilibrium_with": ["O₂ gas at 1000 K and 1 bar", "solid SrPt(OH)₆ (structure by analogy)", "solid LiOH·H₂O from the Materials Project", "solid LiPt₃O₄ (structure by analogy)"]}, "unpaired_electrons": {"0": 1, "-1": 0}, "capture_of_a_carrier": {"charge_before": 0, "captures": "electron", "zero_phonon_line_eV": 3.07, "relaxation_energy_eV": 1.1, "mean_phonon_energy_meV": 98, "huang_rhys_factor": 11.2, "classical_barrier_to_nonradiative_capture_eV": 0.88, "emission_peak_if_radiative_eV": 1.97, "emission_width_at_300_K_eV": 0.79}}, "ground_state": {"method": "r²SCAN", "program": "our DFT code", "energy_above_hull_meV_per_atom": 0, "magnetic_order": "none"}, "notes_on_the_results": {"notes": ["Aligned by the mean electrostatic potential, HSE06's valence-band top lies 1.00 eV below r²SCAN's, and its conduction-band bottom 0.54 eV above r²SCAN's, whose gap is 3.03 eV with the supercell's settings. These values leave out spin–orbit coupling, which narrows the ground state's gap by 0.02 eV. Unless it is said below, a deep level stays put while those edges move, so its depth changes by that edge's shift.", "At the level (0/−1) the hole is localised on and around one Pt (one with 6 O neighbours). Its energy is taken from the orbital that it empties, in the distorted cell with that orbital filled, since r²SCAN would spread it out, and moves with the valence-band top from r²SCAN to HSE06. It isn't known whether the defect can turn positive, since no starting structure put a second hole into the first one's distortion.", "At a charge of −1, it has 4 O at 1.97 to 2.77 Å and 2 H at 2.59 to 3.13 Å, where Sr had 8 O at 2.49 to 2.75 Å and 3 H at 2.69 to 3.04 Å (of which 4 O are now 2.94 to 3.37 Å away and 1 H is now 2.90 Å away), and lies 0.8 Å off the site, and one H atom has moved 1.2 Å towards the defect's site. At a charge of 0 the defect has the localised hole. 51% of its orbital is on one Pt, with 37% in all on two O nearby. The Pt's 6 bonds to O, of 2.00 to 2.04 Å, shorten by between 0.01 and 0.11 Å. Another bond of 1.53 Å, between one H and one O, shortens by 0.47 Å. Farther out, one H at 2.51 Å moves most, by 0.47 Å.", "At a charge of 0 the defect can capture an electron from the conduction-band bottom, which frees 3.07 eV. The atoms then move, by 2.1 amu^½ Å in mass-weighted distance, and give 1.10 eV to phonons, so the emission peaks at 1.97 eV. Of that relaxation, 0.34 eV is the correction for the cell's size, mostly for the ions' polarisation beyond it. The motion and its forces are only those within the cell. By the forces that set off that motion, the phonons' mean energy is 98 meV, and so the Huang–Rhys factor is 11. That makes the band 0.77 eV wide at half its height in the cold, and 0.79 eV at 300 K. The two states' parabolas cross 0.88 eV up, which is the classical barrier to capture without light. Any error in HSE06's gap passes into these energies. Stiff modes rule the phonons' mean energy, so the Huang–Rhys factor is a lower bound. The electron is taken from its band's edge, though by this method it first traps itself in this crystal, by 1.43 eV, which would lower the zero-phonon line by as much. In our tests in GaN, this method's emission peaks were 0.15 to 0.9 eV too low.", "By this method a hole also traps itself in the perfect crystal, by 0.81 eV, so no more than the rest of its depth binds it to the defect.", "H₂ and O₂ are taken as no richer than at 1000 K and 1 bar, and all else is at 0 K. With the Fermi level less than 1.42 eV below the conduction-band bottom its energy is below zero, so it would form until it had pushed the Fermi level back."]}, "run_times": {"this_property": ["Our DFT code, r²SCAN single point (38 atoms, 24 k-points): 15 s on 4 vCPUs (Intel Xeon).", "Our DFT code, HSE06 single point with band energies (38 atoms, 18 k-points, bands at 4 k-points): 2.6 min on 16 vCPUs (Intel Xeon).", "Our DFT code, r²SCAN single point with band energies (38 atoms, 60 k-points, bands at 4 k-points): 21 s on 16 vCPUs (Intel Xeon).", "Our DFT code, r²SCAN DFPT Γ-point phonons, permittivity and Born charges with their ground state (38 atoms, 24 k-points, further k-points of its own for the field's response): 82 s on 16 vCPUs (Intel Xeon).", "pydefect, finite-size charge corrections, 28 runs: 2 to 7 s each on 4 vCPUs, summing to 78 s.", "Its runs, timed or not, include those on the perfect crystal, and any on an element, but not those behind its hull of competing phases."]}}